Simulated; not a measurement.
{"formula": "TiPd2Cu", "space_group": "Pmmn", "property": "electric field gradients and quadrupole couplings", "method": {"name": "r²SCAN", "program": "our DFT code", "known_error": "In our tests on 74 crystals, 83 quadrupole couplings of various elements lay typically 10% from the measured ones, and within 25% four times in five, though small ones can be far off."}, "notes": ["The gradients are for atoms at rest. Vzz is the tensor's principal value of largest size. A coupling is the size of eQVzz/h, for the isotope's tabulated quadrupole moment Q (Stone, IAEA, INDC(NDS)-0833, 2021).", "The gradient at Pd is what is left of large parts that cancel. In our repeats of gradients over 0.3 × 10²¹ V/m² that passed our other checks, our DFT code's and VASP's sizes differed by over a quarter at 3 of 36 sites of Pd and 12 of 55 of Pt."], "caution": "Some of these results are doubtful; see the notes after them.", "values": {"sites": {"Ti": {"Vzz_1e21_V_per_m2": 2.14, "asymmetry": 0.2, "isotope": "49Ti", "quadrupole_coupling_size_MHz": 12.8, "highest_NQR_line_MHz": 2.73}, "Pd": {"Vzz_1e21_V_per_m2": -2.95, "asymmetry": 0.49, "isotope": "105Pd", "quadrupole_coupling_size_MHz": 47.0, "highest_NQR_line_MHz": 13.5}, "Cu": {"Vzz_1e21_V_per_m2": 4.13, "asymmetry": 0.27, "Vzz_axis": "along b (towards a neighbouring Ti)", "isotope": "63Cu", "quadrupole_coupling_size_MHz": 22.0, "highest_NQR_line_MHz": 11.1}}}, "structure": {"origin_choice": 2, "cell": {"a": 4.44, "b": 5.463, "c": 4.654}, "sites": [["Ti", "2a", 0.25, 0.25, 0.1619], ["Pd", "4e", 0.25, -0.0001, 0.6823], ["Cu", "2b", 0.25, 0.75, 0.1812]], "relaxed_in": "r²SCAN", "starting_structure": "a calculated one from the Alexandria database"}, "ground_state": {"method": "r²SCAN", "program": "our DFT code", "energy_above_hull_meV_per_atom": 15, "magnetic_order": "none"}, "notes_on_the_results": {"notes": ["By Löwdin's projections, Cu's d orbitals hold 9.72 electrons, and dxy + dx²−y² − (dxz + dyz)/2 − dz² is +0.02, with z along the axis of Vzz. These counts move charge from anions to cations, so they compare only between sites with like neighbours, and to about 0.03 electron. A positive imbalance makes Vzz more positive, but uneven p orbitals, which aren't counted, often outweigh it.", "At Ti and Pd, a coarser mesh of k-points may change the gradient by up to a quarter, or by 0.04 × 10²¹ V/m² where it is small.", "The remaining notes are on the crystal's structure and ground state.", "The crystal lies 15 meV per atom above another structure of this formula, one from Alexandria in space group I4/mmm."]}, "run_times": {"this_property": ["Our DFT code, r²SCAN single point with electric field gradients, 2 runs (8 atoms): 15 s (1,600 k-points) and 32 s (3,432 k-points) on 16 vCPUs (AMD EPYC).", "Our DFT code, r²SCAN single point (8 atoms, 784 k-points): 49 s on 4 vCPUs (AMD EPYC).", "Together these used 16 vCPU-minutes."]}}